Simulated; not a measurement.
{"property": "capture of carriers at a defect's level", "host": "4H-SiC", "formula": "SiC", "space_group": "P6_3mc", "defect": "B on a site of C next to an interstitial F", "symbol": "B_C–F_i", "level": "(-1/-2)", "lies_on": "the quasi-cubic site of C", "method": "Every value is calculated by DFT, and not measured, in our plane-wave PAW DFT code. Each is under its method's name: the screened hybrid HSE06; DD-r²SCAN, which is r²SCAN with a share of 1/ε∞ = 0.151 of unscreened exact exchange; the middle-range hybrid HISS; or plain r²SCAN, whose gap is too narrow. The cell has 160 sites, on r²SCAN's lattice, with a shifted 2×2×2 k-mesh and smooth cutoffs centred on 510 eV (HSE06 and HISS) and 570 eV (DD-r²SCAN and r²SCAN). Each charge's start came from a search of many sites, shapes and spins in r²SCAN and HSE06, on an earlier build. HSE06 relaxed those starts. To find two states that a downhill path joins, one charge's structure is then given the other charge and relaxed. Each method relaxed both states at those spins, and followed each along the line through the minima, with closed shells kept unpolarised. Lower electronic states were searched for at both minima's structures, and not at the other points. The points take a looser SCF tolerance than the default, which moved a test's energy by under 0.2 meV. Where the carrier leaves its orbital on the defect, the difference of the two curves is extended as a straight line. Levels have Kumagai and Oba's correction (Phys. Rev. B 89, 195205), and count from that method's own band edges. The ions beyond the cell are added, as a second vibration that a point charge displaces, to the relaxation energies, Huang–Rhys factors, light, barriers and cross-sections. Cross-sections follow Alkauskas, Yan and Van de Walle (Phys. Rev. B 90, 075202), on each method's anharmonic curves. All take HSE06's electron–phonon coupling with the bands within 26 meV of the edge, uncorrected for the cell's charge, and a point charge's Sommerfeld factor at HSE06's harmonic mean mass. That analysis is by our own code. There is no spin–orbit coupling, dispersion term, vibrational entropy or narrowing of the gap by vibrations.", "lab_check": {"result": "This kind missed most of the marks that were set before it was compared with measurements. Only its levels passed. The figures are HSE06's, mostly for Si, Ge and GaN, and no gate oxide or silicon nitride was checked.", "levels": "Passed in HSE06 and DD-r²SCAN, and missed in the other two. 55 of 57 were found, and missed by 0.13 eV on average (10% of the gap), and by up to 0.67. DD-r²SCAN's missed by 0.13, HISS's by 0.18 and r²SCAN's by 0.28. Differences within a host missed by 0.14 eV, which is 90% of their mean size, though those over 0.2 eV had the right sign in 93% of pairs. The only three in oxides (Ga₂O₃ and ZnO) were all about 0.4 eV too shallow (34 to 71% of their depth). HSE06's gaps of GaN and AlN are 8% too narrow, and the other hybrids' 5 to 16% too wide. Oxides' gaps may be further off.", "relaxation_energies": "Missed. 20 were too large by 0.17 eV on average (53% of the measured mean), as an offset and not a factor, and the other hybrids' were larger still. In GaN about 0.07 eV of that comes from how the measured ones are defined. Changes within a host were good to 28%, and those over 0.1 eV had the right sign in 96% of pairs. Ten phonon energies were 37% too low, largely as they leave out the ions beyond the cell.", "light": "Missed. All 16 energies were too low, by 0.45 eV on average (17%; DD-r²SCAN's missed by 12% and HISS's by 11%) and by up to 1.3 in ZnO, though changes over 0.2 eV within a host all had the right sign. Ten widths in GaN were within 11% on average, but their order was unreliable.", "cross_sections": "Missed badly. 30 of 44 got a value. The 16 that release under three times their relaxation energy were off by a median factor of 10, and by up to 10⁵. The other 14 were off by a median factor of about 6,000, and by up to 10¹⁰ or more, nearly all too low, as were all 7 at attractive centres.", "barriers": "Missed. The cross-sections' own had a value for only 11, which missed by 0.02 eV on average, or as much as their size. Of the 16 classical barriers on the curves, 8 were under 0.1 eV, and the rest were 0.12 to 2.3 eV. So a high barrier or a small cross-section here doesn't show that the real capture is slow."}, "known_error": "A random sample, of 69 levels of 25 defects, was repeated in HSE06 in a cell about twice as large, at one k-point. In gaps over 2 eV the levels moved by 0.3% of the gap on average, the relaxation energies by 1.5% of their mean and the barriers by 5% of theirs. In narrower gaps those were 1.3%, 7% and 27%, the last mostly in a few cases. Cross-sections typically moved under twofold, but at worst by over 10⁵ (in Ge). By the later, fuller set of those repeats, about one in nine distances between the minima, and one in seven Huang–Rhys factors, moved by 10% or more. Searching 26 crossings in all coordinates changed their barriers by about 20% of their mean, and lowered 5 by over 0.1 eV. In a small cell, VASP's HSE06 repeated 172 sums of the two relaxation energies to 0.3% of their mean in the wider gaps, and to 0.5% in the narrower. In one more it ended in another electronic state, and was 55% higher. A barrier that rests on an extended curve is rough. Searching 61 defects again, with three times the random moves, found a lower state at 7 of their 183 stable charges (4%).", "definitions": "Q is the mass-weighted distance along the straight line from the higher charge's minimum (x = 0) to the lower's (x = 1). A charge's relaxation energy is its energy at the other's structure above its own minimum. Its phonon energy is from the cell's curvature along Q about that minimum, and its Huang–Rhys factor counts the phonons in its relaxation. A barrier on the curves is the least classical energy at which the two states meet, with the carrier at its band's edge. Tunnelling or a crossing off the line can make a real activation energy far lower, and a repulsive centre's field adds to it. Marcus's is (released − λ)²/4λ, for the mean relaxation energy λ, where the two are within twofold. A capture is inverted if it releases more than the final charge's relaxation energy. Light's energies are vertical ones, between the level and that band's edge. They're given where they lie in the gap and both charges keep the carrier on the defect, and don't show that it glows. A width is at half height, for a Gaussian. It takes one vibration along the line for all those in the cell, and so is narrower than they would give wherever soft and stiff ones both take part. A cross-section is for direct capture by many phonons alone, into one final structure, and is the coefficient over √(3kT/m), with the density-of-states mass. It leaves out capture through excited or hydrogen-like states, other vibrations, Auger capture and light, so a real one can be far larger. The carrier is taken to be in its band, though many oxides trap holes by themselves. A host's atom between the sites, with an empty site beside it, has sometimes just swung aside by about 1 Å, with its bonds whole. A small v is a vacancy.", "notes_with_values_in_HSE06_unless_they_name_another_method": ["Some of these results are doubtful; see the notes after them."], "band_gap_eV": {"HSE06": 3.14, "DD-r²SCAN": 3.5, "HISS": 3.68, "r²SCAN": 2.61}, "level_above_valence_band_eV": {"HSE06": 1.67, "DD-r²SCAN": 1.84, "HISS": 1.95, "r²SCAN": 1.37}, "distance_between_the_minima_u½Å": {"HSE06": 1.44, "DD-r²SCAN": 1.43, "HISS": 1.47, "r²SCAN": 1.37}, "longest_move_of_an_atom_Å": {"HSE06": 0.22, "DD-r²SCAN": 0.22, "HISS": 0.23, "r²SCAN": 0.2}, "part_of_each_relaxation_energy_from_ions_beyond_the_cell_eV": 0.09, "states": [{"charge": -1, "net_spin_μB": 1, "structure_in_HSE06": "One B lies on a 4-fold site of C, with 4 Si at 1.91 to 2.02 Å and 1 F at 2.14 Å. One F lies between the sites, with 3 Si at 1.88 to 1.93 Å, 1 B at 2.14 Å and 5 C at 2.28 to 2.35 Å. Those two atoms are 2.14 Å apart.", "relaxation_energy_eV": {"HSE06": 0.62, "DD-r²SCAN": 0.64, "HISS": 0.71, "r²SCAN": 0.55}, "phonon_energy_meV": {"HSE06": 47, "DD-r²SCAN": 48, "HISS": 50, "r²SCAN": 47}, "Huang_Rhys_factor": {"HSE06": 12.0, "DD-r²SCAN": 12.0, "HISS": 13.0, "r²SCAN": 10.0}}, {"charge": -2, "net_spin_μB": 0, "structure_in_HSE06": "One B lies on a 4-fold site of C, with 4 Si at 1.87 to 1.96 Å and 1 F at 2.35 Å. One F lies between the sites, with 3 Si at 1.79 to 1.94 Å and 5 C at 2.21 to 2.30 Å. Those two atoms are 2.35 Å apart.", "relaxation_energy_eV": {"HSE06": 0.73, "DD-r²SCAN": 0.74, "HISS": 0.8, "r²SCAN": 0.66}, "phonon_energy_meV": {"HSE06": 52, "DD-r²SCAN": 53, "HISS": 54, "r²SCAN": 52}, "Huang_Rhys_factor": {"HSE06": 13.0, "DD-r²SCAN": 13.0, "HISS": 14.0, "r²SCAN": 12.0}}], "electron_capture": {"reaction": "B_C–F_i(-1) + e⁻ → B_C–F_i(-2)", "centre": "repulsive", "energy_released_eV": {"HSE06": 1.47, "DD-r²SCAN": 1.66, "HISS": 1.73, "r²SCAN": 1.24}, "Marcus's_barrier_eV": {"HSE06": 0.24, "DD-r²SCAN": 0.34, "HISS": 0.32, "r²SCAN": 0.17}, "emitted_light_eV": {"HSE06": 0.75, "DD-r²SCAN": 0.92, "HISS": 0.93, "r²SCAN": 0.58}, "its_width_at_0_K_eV": {"HSE06": 0.49, "DD-r²SCAN": 0.5, "HISS": 0.52}, "absorbed_light_that_frees_the_carrier_eV": {"HSE06": 2.09, "DD-r²SCAN": 2.3, "HISS": 2.44, "r²SCAN": 1.78}, "direct_multiphonon_cross_section_at_300_K_cm²": {"HSE06": 2.9e-19, "DD-r²SCAN": 4.8e-20, "HISS": 6.8e-20, "r²SCAN": 1e-18}, "its_range_among_the_hybrids_in_decades": 0.8, "in_HSE06": {"coupling_eV_per_u½Å": 0.017, "coupling_taken_at": "B_C–F_i(-2)", "Sommerfeld_factor_at_300_K": 0.014, "coefficient_at_300_K_cm³_per_s": 5.7e-12, "cross_section_cm²": {"150 K": 4.4e-20, "450 K": 9.6e-19}, "its_activation_energy_near_300_K_eV": 0.08}}, "hole_capture": {"reaction": "B_C–F_i(-2) + h⁺ → B_C–F_i(-1)", "centre": "attractive", "energy_released_eV": {"HSE06": 1.67, "DD-r²SCAN": 1.84, "HISS": 1.95, "r²SCAN": 1.37}, "barrier_rests_on_an_extended_curve_in": "HSE06, DD-r²SCAN, HISS and r²SCAN", "Marcus's_barrier_eV": {"HSE06": 0.37, "DD-r²SCAN": 0.49, "HISS": 0.47, "r²SCAN": 0.24}, "emitted_light_eV": {"HSE06": 1.05, "DD-r²SCAN": 1.21, "HISS": 1.24, "r²SCAN": 0.82}, "its_width_at_0_K_eV": {"HSE06": 0.41, "DD-r²SCAN": 0.42, "HISS": 0.45, "r²SCAN": 0.38}, "absorbed_light_that_frees_the_carrier_eV": {"HSE06": 2.39, "DD-r²SCAN": 2.58, "HISS": 2.75, "r²SCAN": 2.03}, "doubts_on_the_cross_section": "An attractive centre often captures much faster through its hydrogen-like states.", "direct_multiphonon_cross_section_at_300_K_cm²": {"HSE06": 5.2e-17, "DD-r²SCAN": 4.5e-18, "HISS": 8.3e-18, "r²SCAN": 1.9e-15}, "its_range_among_the_hybrids_in_decades": 1.1, "in_HSE06": {"coupling_eV_per_u½Å": 0.091, "coupling_taken_at": "B_C–F_i(-1)", "Sommerfeld_factor_at_300_K": 27.0, "coefficient_at_300_K_cm³_per_s": 4.7e-10, "cross_section_cm²": {"150 K": 5.6e-17, "450 K": 8.1e-17}, "its_activation_energy_near_300_K_eV": 0.02}}, "agreement_between_methods": {"the_level_lies": {"in the gap's upper half": "HSE06, DD-r²SCAN, HISS and r²SCAN"}, "the_lower_barrier_on_the_curves_is": {"the electron's": "HSE06, DD-r²SCAN, HISS and r²SCAN"}, "the_electron's_capture_is": {"inverted": "HSE06, DD-r²SCAN, HISS and r²SCAN"}, "the_hole's_capture_is": {"inverted": "HSE06, DD-r²SCAN, HISS and r²SCAN"}, "range_of_λ_among_the_hybrids_as_percent_of_its_mean": 12}, "atoms_in_HSE06": {"orbital_that_takes_the_carrier": "By Löwdin's projections at x = 0.5 and one k-point, which can make like atoms differ, it has 38% on B1 (mostly p), 7% on F1 (mostly p), 7% on Si1 (mostly p), 6% on Si2 (mostly p) and 5% on Si3 (mostly p), and 3% on the half of the atoms that is furthest from the defect.", "bonds_and_near_distances_that_change_most_Å_from_-1_to_-2": ["Si5–F1 1.930 → 1.788", "Si1–B1 2.024 → 1.956", "Si2–B1 2.023 → 1.956", "Si1–F1 1.884 → 1.941", "Si2–F1 1.886 → 1.940", "Si3–C6 1.877 → 1.919"], "columns": "atom | place at x = 0, in Å from the defect's middle | move to x = 1, in Å | moments at x = 0 and 1, in μB | Bader charges likewise", "nearest_atoms": ["F1 | 0.00 -0.87 0.62 | 0.00 -0.18 0.12 | 0.11 0.00 | -0.95 -0.99", "B1 | 0.00 0.87 -0.62 | 0.00 0.01 0.01 | 0.30 0.00 | -2.33 -2.79", "Si1 | 1.63 -0.11 0.07 | -0.08 0.00 -0.01 | 0.08 0.00 | 2.71 2.69", "Si2 | -1.63 -0.11 0.07 | 0.08 0.00 0.00 | 0.08 0.00 | 2.71 2.69", "Si3 | 0.00 2.63 0.14 | 0.00 -0.01 -0.07 | 0.08 0.00 | 2.73 2.71", "Si4 | 0.00 0.74 -2.53 | 0.00 0.06 0.04 | 0.08 0.00 | 2.74 2.72", "Si5 | 0.00 -2.71 0.06 | 0.00 0.00 0.03 | 0.00 0.00 | 2.87 2.88", "C1 | -1.62 -0.06 2.01 | 0.01 -0.02 0.01 | 0.01 0.00 | -2.79 -2.79", "C2 | 1.62 -0.06 2.01 | -0.01 -0.01 0.01 | 0.01 0.00 | -2.79 -2.79", "C3 | 1.63 -1.92 -0.62 | -0.01 0.00 0.00 | 0.01 0.00 | -2.82 -2.83", "C4 | -1.63 -1.92 -0.62 | 0.00 -0.01 0.00 | 0.01 0.00 | -2.82 -2.83", "C5 | 0.00 -2.79 1.98 | 0.00 -0.07 0.04 | 0.01 0.00 | -2.80 -2.79", "C6 | 0.00 2.60 2.01 | 0.00 0.00 -0.03 | 0.00 0.00 | -2.87 -2.87"]}, "curves_in_HSE06": {"columns": "x | Q in u½Å | the cell's energy in eV above its own minimum, of B_C–F_i(-1) | of B_C–F_i(-2). Brackets mark a point that the curve leaves out, as one charge's electrons are changing their state there or before it, and a dash one that wasn't obtained.", "points": ["-2.33 | -3.36 | 2.458 | (4.647)", "-1.61 | -2.32 | 1.356 | (3.534)", "-1.04 | -1.50 | 0.592 | 2.413", "-0.51 | -0.73 | 0.142 | 1.398", "0.00 | 0.00 | 0.000 | 0.638", "0.25 | 0.36 | 0.034 | 0.363", "0.50 | 0.72 | 0.136 | 0.163", "0.75 | 1.08 | 0.302 | 0.041", "1.00 | 1.44 | 0.527 | 0.000", "1.46 | 2.11 | 1.078 | 0.145", "1.94 | 2.79 | (1.673) | 0.609", "2.41 | 3.47 | – | 1.411", "2.89 | 4.16 | – | 2.613"]}, "host_crystal": {"primitive_cell_Å": ["3.0779 0.0000 0.0000", "-1.5390 2.6655 0.0000", "0.0000 0.0000 10.0772"], "supercell_matrix": [[0, 4, 0], [2, -1, -1], [-5, -2, 0]], "nearest_image_Å": 12.3, "means_over_directions_in_r²SCAN": {"optical_permittivity": 6.64, "static_permittivity": 10.0, "mean_longitudinal_optical_phonon_meV": 121}, "masses_of_one_band_and_valley_in_HSE06": {"electron": {"density_of_states": 0.35, "harmonic_mean": 0.34}, "hole": {"density_of_states": 1.6, "harmonic_mean": 0.68}}}, "notes_on_the_results": {"notes_with_values_in_HSE06_unless_they_name_another_method": ["B_C–F_i(-1) is never the lowest charge (a negative U), by at least 0.79 eV: 0 and -2 are equal at 2.19 eV from the valence band's edge.", "This B_C–F_i(-2) lies 0.27 eV above the lowest that was found at that charge, and so is metastable. The level between the two charges' lowest states is at 1.39 eV from the valence band's edge.", "In the search for starts this pair at -2 lay above its separated parts at every Fermi level, so there it isn't bound, and would last only while they can't move."]}, "run_times": ["HSE06 relaxation and search for lower electronic states in our DFT code, 4 runs (161 atoms): 28 to 33 s each on one H100.", "HSE06 in our DFT code: both charges' relaxations, the points of both curves, and the searches for lower electronic states (161 atoms): 233 s on one H100.", "HSE06 relaxation of the perfect supercell, and band edges in the primitive cell, in our DFT code (160 atoms): 17 s on one H200.", "HSE06 electron–phonon couplings with the band edges in our DFT code (161 atoms): 147 s on one H100.", "DD-r²SCAN in our DFT code: both charges' relaxations, the points of both curves, and the searches for lower electronic states (161 atoms): 295 s on one H100.", "DD-r²SCAN relaxation of the perfect supercell, and band edges in the primitive cell, in our DFT code (160 atoms): 17 s on one H200.", "HISS in our DFT code: both charges' relaxations, the points of both curves, and the searches for lower electronic states (161 atoms): 313 s on one H100.", "HISS relaxation of the perfect supercell, and band edges in the primitive cell, in our DFT code (160 atoms): 24 s on one H200.", "r²SCAN in our DFT code: both charges' relaxations, the points of both curves, and the searches for lower electronic states (161 atoms): 1,229 s on 32 vCPUs (AMD EPYC 9755).", "r²SCAN relaxation of the perfect supercell, and band edges in the primitive cell, in our DFT code (160 atoms): 28 s on 32 vCPUs (AMD EPYC)."]}